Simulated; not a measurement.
{"formula": "La2Cu2Ga3", "space_group": "C2/m", "property": "plasma frequency and Fermi velocity", "method": {"name": "r²SCAN", "program": "The DFT code and BoltzTraP2 26.3.1", "known_error": "In our tests on 28 metals, its plasma frequencies missed the measured ones by 13% in the median and were mostly too high, most of all in the magnets Fe and FeSn, at 1.7 and 2.6 times the measured."}, "notes": ["BoltzTraP2 interpolated the bands from 1102 irreducible k-points. The sums over the Fermi surface are at 300 K, without spin–orbit coupling. The plasma frequency is Drude's, unscreened. All electrons are taken to have one mean free path λ, which isn't calculated. Correlations that make electrons heavier are left out."], "structure": {"cell": {"a": 10.532, "b": 4.436, "c": 6.552, "beta": 111.67}, "sites": [["La", "4i", 0.3449, 0, 0.2197], ["Cu", "4i", 0.3493, 0, 0.7191], ["Ga", "2a", 0, 0, 0], ["Ga", "4i", 0.0975, 0, 0.4204]], "relaxed_in": "r²SCAN", "starting_structure": "a calculated one from the Alexandria database"}, "values": {"plasma_frequency_eV": 3.6, "rms_fermi_velocity_1e5_m_per_s": 4.24, "resistivity_times_mean_free_path_1e-16_ohm_m2": 17.4, "lowest_plasma_frequency_eV": 3.46, "highest_plasma_frequency_eV": 3.79, "resistivity_times_mean_free_path_along_best_axis_1e-16_ohm_m2": 16.1, "resistivity_times_mean_free_path_along_worst_axis_1e-16_ohm_m2": 19.4}, "ground_state": {"method": "r²SCAN", "program": "dft", "energy_above_hull_meV_per_atom": 122, "magnetic_order": "none"}, "notes_on_the_results": {"notes": ["The plasma frequency is 3.79 eV at 7° from a, 3.54 at 7° from the normal to the ab plane and 3.46 along b, with a root mean square of 3.60. On their own k-mesh, these sums have 0.56 states per eV and atom at the Fermi level.", "The resistivity times λ is 16.1 × 10⁻¹⁶ Ω m² at 5° from [10−1], 16.9 at 21° from the normal to the ab plane and 19.4 along b, with a harmonic mean of 17.4."]}, "run_times": {"this_property": ["r²SCAN single point with band energies, 5 runs (7 atoms, 360 k-points): from 16 s (bands at 396 k-points) to 36 s (bands at 1,102 k-points) on 16 vCPUs (Intel Xeon), summing to 2.0 min.", "BoltzTraP2, band interpolation and Boltzmann transport, 3 runs (7 atoms): from 4 s (4 bands, 144 irreducible k-points) to 8 s (5 bands, 1,102 irreducible k-points) on 4 vCPUs (AMD EPYC), summing to 17 s.", "Together these used 33 vCPU-minutes."]}}